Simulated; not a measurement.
{"formula": "AgFeO2", "space_group": "P6_3/mmc", "property": "band gap", "method": {"name": "HSE06, without phonons or spin–orbit coupling", "program": "dft", "known_error": "In our tests on 44 magnetic insulators of 3d metals, HSE06 missed the measured gap, mostly an edge of absorption, by 0.7 eV on average, and was usually too wide."}, "notes": ["Whether the gap is direct is judged in the zone of the magnetic cell, which is 4 times as large as the crystal's primitive cell and folds its bands.", "Excitations within a partly filled d shell can absorb light far below this gap.", "The remaining notes are on the crystal's structure and ground state.", "r²SCAN+U can choose the wrong magnetic order, or give one to a crystal that really has none."], "caution": "The crystal's structure or ground state is in some doubt; see the notes after the results.", "values": {"band_gap_eV": 2.55, "gap_type": "indirect", "least_direct_gap_eV": 2.58, "sizes_of_the_largest_moments_within_atomic_spheres_μB": {"Fe": 4.05, "O": 0.28}}, "measured": ["Measured on FeAgO2 (3-layer polytype, R-3m): optical gap 1.82 eV (powder, diffuse reflectance)."], "structure": {"cell": {"a": 3.043, "c": 12.448}, "sites": [["Ag", "2c", "1/3", "2/3", 0.25], ["Fe", "2a", 0, 0, 0], ["O", "4f", "1/3", "2/3", 0.0823]], "relaxed_in": "r²SCAN+U (U = 2.5 eV on Fe)", "starting_structure": "a calculated one from the Materials Project"}, "ground_state": {"method": "r²SCAN+U", "program": "dft", "energy_above_hull_meV_per_atom": 0, "band_gap_eV": 1.66, "magnetic_order": "antiferromagnetic"}, "notes_on_the_results": {"notes": ["The remaining notes are on the crystal's structure and ground state.", "In its magnetic order, a distortion strains the crystal by up to 0.2%, which is averaged out in the structure that is given."]}, "run_times": {"this_property": ["HSE06 single point with band energies (32 atoms, 24 k-points, bands at 9 k-points, spin-polarised): 1.9 min on 32 vCPUs (AMD EPYC)."]}}